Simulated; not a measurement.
{"formula": "BaPdAl9", "space_group": "P6_3/mmc", "property": "relaxed structure and formation energy", "method": {"name": "r²SCAN", "program": "dft", "known_error": "On alloys and other crystals with few anions or none in our tests, it missed measured formation enthalpies by 0.05 eV per atom and volumes by 1.5% on average. Its competing phases and elements may have used one too. Put on one zero, their energies agreed within 0.13 meV per atom in nine of ten, but about one magnetic run in fifty ended in another state."}, "notes": ["A learned potential took the relaxation's first steps, and DFT finished it. No distortion of lower symmetry was looked for, except any that an order of spins or orbitals brings, so the crystal may be unstable against one.", "The hull is built from a list of measured and predicted phases of these elements, in the same method. Most of those were relaxed by a learned potential and then loosely by DFT, which in a few left the potential's cell as it was.", "In our tests the cohesive energies of 22 transition metals missed by 0.4 eV per atom on average, and a compound carries its elements' errors in proportion.", "The states at the Fermi level are averaged over about 0.1 eV.", "A label such as Al1 counts that element's sites, in the structure's order.", "The formation energy is relative to bcc Ba, fcc Pd (ferromagnetic in r²SCAN, unlike the real metal; the moments lower that metal by about 10 meV per Pd atom) and fcc Al.", "Our list of phases has no other structure of this formula, so none was compared."], "values": {"formation_energy_eV_per_atom": -0.303, "energy_above_hull_meV_per_atom": 7, "cohesive_energy_eV_per_atom": 3.8, "band_gap_eV": 0.0, "states_at_fermi_level_per_eV_per_atom": 0.28, "unenhanced_sommerfeld_coefficient_mJ_per_K2_per_mol_of_atoms": 0.66, "density_g_per_cm3": 3.83, "volume_Å3_per_atom": 19.16, "magnetic_order": "none", "dimensions_of_bonding": 3, "is_polar": false, "nearest_neighbours_Å": {"Pd–Al": 2.57, "Ba–Al": 3.44}, "neighbours": {"Ba": "18 Al (6 at 3.44, 6 at 3.51 and 6 at 3.84 Å) and 2 Ba at 4.16 Å", "Pd": "9 Al (3 at 2.57 and 6 at 2.59 Å) [tricapped trigonal prism]", "Al1": "1 Pd at 2.57 Å, 10 Al (4 at 2.76, 4 at 3.02 and 2 at 3.20 Å) and 2 Ba at 3.84 Å", "Al2": "1 Pd at 2.59 Å, 8 Al at 2.76 to 3.02 Å and 2 Ba at 3.44 and 3.51 Å"}, "lowest_mixture_of_other_formulas": [{"formula": "BaAl4", "space_group": "I4/mmm", "share_of_atoms": 0.455, "formation_energy_eV_per_atom": -0.28, "structure_is_from": "the Materials Project"}, {"formula": "Pd8Al21", "space_group": "I4_1/a", "share_of_atoms": 0.33, "formation_energy_eV_per_atom": -0.556, "structure_is_from": "the Materials Project"}, {"formula": "Al", "share_of_atoms": 0.216}], "energy_above_that_mixture_meV_per_atom": 7}, "structure": {"cell": {"a": 7.653, "c": 8.311}, "sites": [["Ba", "2b", 0, 0, 0.25], ["Pd", "2c", "1/3", "2/3", 0.25], ["Al", "6h", 0.5274, 0.0548, 0.25], ["Al", "12k", 0.21, 0.42, 0.0076]], "relaxed_in": "r²SCAN", "before_relaxation": {"source": "a guess, made by putting other elements into another crystal's structure, and relaxing or resizing it with learned potentials", "space_group": "P6_3/mmc", "cell": {"a": 7.578, "c": 8.398}, "sites": [["Ba", "2b", 0, 0, 0.25], ["Pd", "2c", "1/3", "2/3", 0.25], ["Al", "6h", 0.531, 0.062, 0.25], ["Al", "12k", 0.2095, 0.419, 0.0099]]}}, "notes_on_the_results": {"notes": ["The relaxed crystal is itself among the listed phases, one built by analogy with a form of CaNiAl₉.", "No moments survive from a start with parallel spins."]}, "run_times": {"relaxation_and_ground_state": ["The learned potential PET-MAD, first guess at the structure, which DFT may not use (22 atoms): 9 s on 4 vCPUs (Intel Xeon).", "r²SCAN single point, 2 runs (22 atoms): 15 s (5×5×5 k-mesh, light settings) and 20 s (3×3×3 k-mesh, spin-polarised) on 4 vCPUs (AMD EPYC).", "r²SCAN single point, 2 runs (22 atoms): 10 s (5×5×5 k-mesh, spin-polarised, light settings) and 11 s (294 k-points) on 16 vCPUs (AMD EPYC).", "r²SCAN relaxation, 2 runs (22 atoms): 12 s (5×5×5 k-mesh, 6 steps) and 15 s (294 k-points, 4 steps) on 16 vCPUs (AMD EPYC).", "r²SCAN single point with band energies (22 atoms, 5×5×5 k-mesh, bands at 72 k-points): 15 s on 16 vCPUs (AMD EPYC).", "Together these used 20 vCPU-minutes."]}}